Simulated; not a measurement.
{"property": "adsorption energy", "adsorbate": "HfCp2Me2", "adsorbate_name": "bis(cyclopentadienyl)dimethylhafnium", "adsorbate_formula": "C12H16Hf", "surface": "TiN(111), with a full layer of O in the places of the next N", "series": ["Adsorption of compounds of Hf on TiN(111), with a full layer of O in the places of the next N, changing the ligands", "Adsorption of HfCp2Me2 on TiN(111), changing how the surface is ended"], "definition": "The energy of the slab with one adsorbate, less those of the relaxed clean slab and the free adsorbate, so that a negative one means binding. It has no zero-point, thermal or spin–orbit term.", "method": "Plane-wave PAW DFT, with a dipole correction and Gaussian smearing of 0.2 eV, extrapolated to none. r²SCAN+rVV10 relaxed the slabs at a cutoff of 570 eV with a shifted 2×2 mesh, and their energies are single points with a shifted 3×3 mesh. rev-vdW-DF2 and vdW-DF2 each relaxed the lowest structure and its references again, with no search of its own (so a looser form may be lower in it) and with the slab scaled to its own lattice, at 510 eV (570 for vdW-DF2). The free adsorbate is in a box, at Γ with 0.01 eV of smearing, relaxed from a conformer that the learned potential OrbMol chose. The DFT code's cutoffs are the middle of a smooth edge, and its single points have its search for lower electronic states. The slab's runs have no spin.", "slab": "The slab was cut from the bulk crystal, with 7 atomic layers, of which 4 are Ti. The lowest 3 are held at the bulk's places. A held layer of O covers its back. Its cell has 48 Ti, 36 N and 24 O, and one adsorbate on one side, which is 1.08 per nm².", "search": "The learned potential PET-MAD with D3 and another learned potential proposed poses from 240 starts and 48 further moves. DFT took a few steps in 14 trials, and went on to relax 4. The search was for the whole molecule, and didn't look for its reactions, whose products may lie much lower. A further search with PET-MAD, from 80 more starts, let the molecule's ligands slip on its metal, and DFT's trials include its best whole poses. Starts were put in contact, so a barrier may lie between the gas and a structure here.", "known_errors": "This sort of face wasn't checked against measurements. On others r²SCAN+rVV10 mostly bound small adsorbates too strongly, with mean errors of 23% for atoms, radicals and CO on bare metals, 31% for other molecules there and 41% on bare conducting compounds. Against the RPA on its own structures, on Cu, Ru, Mo and TiN, r²SCAN+rVV10 bound molecules more strongly by 0.42 eV on average (44%, in 38 cases), and atoms and radicals by 0.45 eV (12%, in 17). rev-vdW-DF2 did so by 21% and 13%. In 70 random cases, two searches that were at least as thorough as this one differed by over 0.05 eV in five (by up to 1.2 eV, or about 50%), and in a sixth only one of them found a minimum with the molecule whole. So a lower structure is missed in a few per cent or more. In 25 cases, 1.3 to 2 times the area moved the energy by 0.02 eV on average (1%), and 0.19 at most. On ten metallic faces two more held layers moved CO's and O's energies by 0.06 eV on average (2%), and by 0.13 at most.", "notes": ["The full, ordered layer is an idealised ending."], "adsorption_energy_eV": {"r²SCAN+rVV10": -0.78, "rev-vdW-DF2": -0.61, "vdW-DF2": -1.07}, "agreement": "The 3 functionals agree on the sign. They span 0.46 eV, or 59% of r²SCAN+rVV10's value.", "in_r²SCAN+rVV10": {"geometry": {"about": "A bond here is a distance within 0.4 Å of the sum of two covalent radii, or 0.3 Å with H.", "binding": "1 of its C is bonded to 1 Ti of the surface. Within the slab 3 Ti–N bonds opened.", "bonds_to_the_surface": {"adsorbate C (which had bonds to 3 H and 1 Hf) to surface Ti (which had 3 N and 3 O among its neighbours)": {"ang": [2.21], "bond_index_ICOBI": [0.56]}}, "height_of_its_lowest_C_over_the_outermost_O_ang": 2.58, "its_most_changed_bonds_free_and_adsorbed_ang": {"Hf–C": [[2.242, 2.407], [2.525, 2.467], [2.534, 2.49], [2.525, 2.491]], "C–H": [[1.095, 1.085], [1.095, 1.085], [1.095, 1.101], [1.079, 1.081]]}, "largest_move_in_the_slab_but_for_H_ang": {"Ti": 1.46}, "shortest_distance_to_its_periodic_images_ang": 4.95}, "parts_of_the_energy_eV": {"straining_the_slab": 1.48, "straining_the_adsorbate": 1.05, "between_its_periodic_images_without_the_slab": -0.06, "joining_the_two_in_those_shapes": -3.25}, "rVV10's_term_within_the_whole_eV": -0.56, "bader_charges_e": {"net_on_the_adsorbate's_atoms": 0.26, "at_its_closest_bonds_before_and_after": {"adsorbate C (which had bonds to 3 H and 1 Hf)": [-0.46, -0.62], "surface Ti (which had 3 N and 3 O among its neighbours)": [2.09, 2.14]}}, "dipole_of_the_free_adsorbate_debye": 1.79, "work_function_clean_and_covered_eV": [5.64, 3.09], "d_band_centre_of_the_clean_site_from_the_fermi_level_eV": {"Ti": 0.69}, "other_relaxed_structures": [{"binding": "No atom of it is within bonding distance of the surface, and it has no ordinary hydrogen bond.", "energy_from_the_same_zero_eV": -0.67}], "structure": {"about": "In Å, from the slab's nearest atom, with z along the outward normal.", "cell_ang": [[10.347, 0.0, 0.0], [-5.174, 8.961, 0.0], [0.0, 0.0, 30.0]], "adsorbate": ["Hf 1.27 -2.27 3.58", "C 3.48 -1.94 4.67", "C 3.55 -3.13 3.91", "C 3.45 -2.79 2.53", "C 3.34 -1.38 2.45", "C 3.34 -0.86 3.76", "H 3.52 -1.86 5.74", "H 3.69 -4.12 4.30", "H 3.49 -3.47 1.69", "H 3.26 -0.81 1.53", "H 3.24 0.18 4.03", "C -0.59 -3.56 2.47", "C 0.56 -4.38 2.50", "C 0.83 -4.68 3.86", "C -0.13 -4.02 4.66", "C -1.00 -3.32 3.80", "H -1.05 -3.17 1.57", "H 1.10 -4.75 1.64", "H 1.62 -5.32 4.22", "H -0.19 -4.04 5.74", "H -1.84 -2.71 4.10", "C 0.34 -0.62 2.09", "H 0.98 0.18 2.47", "H -0.67 -0.76 2.46", "H 0.81 -1.43 1.51", "C 0.67 -1.21 5.47", "H 0.97 -1.74 6.37", "H -0.41 -1.09 5.52", "H 1.13 -0.22 5.52"], "nearest_atoms_of_the_slab": ["Ti 0.00 0.00 0.00", "O 4.31 -1.48 -0.54", "O -0.88 -4.48 -0.54", "O 1.70 -5.95 -0.52", "O 4.29 -4.45 -0.52", "O -0.89 -1.52 -0.41", "O 1.76 0.01 -0.41", "O 1.71 -2.97 -0.50", "O -3.46 -2.99 -0.53", "Ti 2.55 -1.49 -1.57", "O 4.31 1.50 -0.54", "Ti 0.02 -2.95 -1.57", "Ti 2.58 -4.45 -1.43", "O -0.89 1.54 -0.35", "Ti 0.00 -5.96 -1.45", "Ti 5.17 -2.96 -1.44", "Ti -2.60 -4.47 -1.40", "Ti 5.18 0.03 -1.41", "Ti -2.59 -1.45 -1.56", "N 0.88 -1.52 -2.75", "N 0.88 1.54 -2.74", "N -1.78 0.01 -2.74"]}}, "as_the_other_functionals_relaxed_it": {"rev-vdW-DF2": {"lattice_longer_by_percent": 0.1, "bond_from_its_C_to_Ti_ang": 2.23}, "vdW-DF2": {"lattice_longer_by_percent": 2.5, "binding": "1 of its C is bonded to 1 Ti of the surface; 1 of its H is bonded to 1 Ti of the surface. Within the slab 3 Ti–N bonds opened.", "bond_from_its_C_to_Ti_ang": 2.35}}, "orbital_levels_from_the_vacuum_eV": {"about": "An empty level within 1.2 eV of the vacuum is left out.", "r²SCAN+rVV10": {"free_adsorbate": {"highest_filled": -5.95, "lowest_empty": -1.53}}}, "runs_below": "They are those on the slab with its adsorbate, and any that ran out of memory. The references' had like inputs, and are left out with their warnings. The first steps were stopped after six on purpose, which the DFT code can call a failure.", "run_times": ["relaxations with a learned potential, and not DFT (137 atoms): 40 s on one shared H100.", "search for poses with the learned potential PET-MAD-S 1.6.0 and D3, 2 runs (137 atoms): 1,019 to 1,588 s each on 16 vCPUs (AMD EPYC, Intel Xeon).", "r²SCAN+rVV10 first steps from several poses in the DFT code, 4 runs (137 atoms): 937 to 2,150 s each on 8 vCPUs (AMD EPYC, Intel Xeon).", "r²SCAN+rVV10 relaxation, 3 runs (137 atoms): 120 to 1,271 s each on 8 vCPUs (Intel Xeon).", "run in the DFT code that needed more memory, 2 runs: 558 to 845 s each on 8 vCPUs (AMD EPYC).", "r²SCAN+rVV10 single point (137 atoms): 652 s on 16 vCPUs (AMD EPYC).", "r²SCAN+rVV10 single point (137 atoms): 645 s on 8 vCPUs (AMD EPYC).", "rev-vdW-DF2 relaxation (137 atoms): 860 s on 8 vCPUs (Intel Xeon).", "rev-vdW-DF2 single point (137 atoms): 113 s on 8 vCPUs (AMD EPYC).", "vdW-DF2 relaxation (137 atoms): 845 s on 8 vCPUs (AMD EPYC).", "vdW-DF2 single point (137 atoms): 93 s on 16 vCPUs (AMD EPYC)."]}